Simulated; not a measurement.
{"formula": "Pt2Ag5Au5", "space_group": "C2/m", "property": "Bader charges", "method": {"name": "r²SCAN, with Bader's analysis of the density", "program": "our DFT code", "known_error": "In our tests on over 100 crystals, our DFT code's and VASP's mean charges of an element differed by 0.01 e in the median, and by about 0.3 e at most, in perchlorates, where our DFT code's match a calculation with all the electrons."}, "notes": ["Sites are numbered by element in the order of the structure's list, and are given only where an element's atoms differ by 0.05 e or more.", "A Bader charge is not an oxidation state: in a salt it's usually smaller, and in an alloy it also counts how the atoms share the space.", "Our own script averages the atoms' charges, and gives any maximum of the density on a bond between two like atoms of a non-metal or metalloid to those atoms.", "Electrons between the atoms, as in an electride, count as an atom's unless the density has a maximum there.", "The values leave out spin–orbit coupling."], "values": {"mean_charges_e": {"Pt": -0.3, "Ag": 0.25, "Au": -0.13}, "charges_of_unlike_sites_e": {"Au1": -0.19, "Au2": -0.13, "Au3": -0.11}, "mean_basin_volumes_Å3": {"Pt": 18.5, "Ag": 15.2, "Au": 18.1}}, "structure": {"cell": {"a": 12.041, "b": 4.151, "c": 9.042, "beta": 115.77}, "sites": [["Pt", "4i", 0.4162, 0, 0.7477], ["Ag", "2a", 0, 0, 0], ["Ag", "4i", 0.0822, 0, 0.75], ["Ag", "4i", 0.1675, 0, 0.4997], ["Au", "2d", 0, 0.5, 0.5], ["Au", "4i", 0.2478, 0, 0.2491], ["Au", "4i", 0.3368, 0, 0.0006]], "relaxed_in": "r²SCAN", "starting_structure": "a calculated one from the Alexandria database"}, "ground_state": {"method": "r²SCAN", "program": "our DFT code", "energy_above_hull_meV_per_atom": 21, "magnetic_order": "none"}, "run_times": {"this_property": ["Our DFT code, r²SCAN single point with Bader charges (12 atoms, 480 k-points): 29 s on 16 vCPUs (Intel Xeon)."]}}